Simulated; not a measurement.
{"formula": "FeSi", "space_group": "P2_13", "property": "relaxed structure and ground state", "method": {"name": "BLYP", "program": "dft", "in_general": "The crystal is relaxed with density functional theory in a plane-wave PAW code, using BLYP, a GGA functional, with spin. DFT starts from a learned potential's guess (PET-MAD or PET-OMat) where that lies near the starting structure, and from the starting structure too where the guess goes far. A few collinear magnetic orders are tried wherever a moment survives, and the relaxation keeps the starting symmetry unless such an order lowers it. All this is at 0 K, for perfectly ordered crystals, without zero-point energy, spin–orbit coupling, a Hubbard U or long-range dispersion forces."}, "structure": {"cell": {"a": 4.52}, "sites": [["Fe", "4a", 0.1191, 0.1191, 0.1191], ["Si", "4a", 0.4118, 0.4118, 0.4118]], "relaxed_in": "BLYP", "starting_structure": "a calculated one from the Materials Project", "before_relaxation": {"space_group": "P2_13", "cell": {"a": 4.402}, "sites": [["Fe", "4a", 0.1131, 0.1131, 0.1131], ["Si", "4a", 0.4087, 0.4087, 0.4087]]}}, "values": {"volume_Å3_per_atom": 11.55, "density_g_per_cm3": 6.04, "formation_energy_eV_per_atom": -0.213, "band_gap_eV": 0.19, "least_direct_gap_eV": 0.21, "magnetic_order": "none"}, "notes_on_the_results": {"notes": ["Relaxed FeSi: space group P2_13, 8 atoms in the primitive cell, 11.55 Å³ per atom, 6.04 g/cm³", "Neighbours: Fe has 7 Si (1 at 2.29, 3 at 2.32 and 3 at 2.58 Å) and 6 Fe at 2.77 Å. Si has 7 Fe (1 at 2.29, 3 at 2.32 and 3 at 2.58 Å). The shortest Si–Si distance is 2.81 Å.", "Formation energy: −0.213 eV per atom, from ferromagnetic bcc Fe (space group Im-3m) and Si (space group Fd-3m).", "Magnetism: no moments. No lower state came from starting with parallel or opposed spins.", "Band gap (BLYP): 0.19 eV, indirect, from a point near k = (0.29, 0.05, 0) to a point near k = (0.36, 0.05, 0.17). At their nearest, the two edges' k-points lie 0.25 Å⁻¹ apart. The least direct gap is 0.21 eV, at a point near k = (0.36, 0.11, 0.02). Here k is in the reciprocal axes of the conventional cell."]}, "run_times": {"this_calculation": ["BLYP single point, 14 runs: from 2 s (8 atoms, 128 k-points, light settings) to 2.8 min (16 atoms, 64 k-points, spin-polarised, light settings) on 4 vCPUs, summing to 8.4 min.", "BLYP single point, 5 runs (16 atoms, spin-polarised, light settings): from 45 s to 5.6 min (both of those: 216 k-points) on 16 vCPUs (Intel Xeon), summing to 15 min.", "BLYP relaxation, 3 runs (8 atoms): from 35 s (250 k-points, 6 steps) to 99 s (432 k-points, spin-polarised, 7 steps) on 4 vCPUs, summing to 3.9 min.", "BLYP relaxation, 2 runs (16 atoms, 5×5×5 k-mesh, spin-polarised, 6 steps): 95 s to 2.6 min each on 16 vCPUs.", "BLYP single point with band energies, 3 runs (8 atoms, 250 k-points): from 3 s (bands at 19 k-points) to 8 s (bands at 100 k-points) on 4 vCPUs, summing to 16 s.", "Together these used 5.8 vCPU-hours."]}}